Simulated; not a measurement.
{"formula": "Ta2PdSe4S2", "space_group": "C2/m", "property": "plasma frequency and Fermi velocity", "method": {"name": "r²SCAN+rVV10", "program": "Our DFT code and BoltzTraP2 26.3.1", "known_error": "In our tests on 28 metals, its plasma frequencies missed the measured ones by 13% in the median and were mostly too high, most of all in the magnets Fe and FeSn, at 1.7 and 2.6 times the measured."}, "notes": ["BoltzTraP2 interpolated the bands from 2169 irreducible k-points. The sums over the Fermi surface are at 300 K, without spin–orbit coupling. The plasma frequency is Drude's, unscreened. All electrons are taken to have one mean free path λ, which isn't calculated. Correlations that make electrons heavier are left out."], "structure": {"cell": {"a": 12.493, "b": 3.362, "c": 10.347, "beta": 116.74}, "sites": [["Pd", "2a", 0, 0, 0], ["Ta", "4i", 0.3139, 0, 0.7001], ["Se", "4i", 0.0098, 0, 0.2428], ["Se", "4i", 0.2194, 0, 0.1288], ["S", "4i", 0.3328, 0, 0.4599]], "relaxed_in": "r²SCAN+rVV10", "starting_structure": "a calculated one from the Open Quantum Materials Database"}, "values": {"plasma_frequency_eV": 1.63, "rms_fermi_velocity_1e5_m_per_s": 3.74, "resistivity_times_mean_free_path_1e-16_ohm_m2": 81.6, "lowest_plasma_frequency_eV": 0.36, "highest_plasma_frequency_eV": 2.63, "resistivity_times_mean_free_path_along_best_axis_1e-16_ohm_m2": 32.7, "resistivity_times_mean_free_path_along_worst_axis_1e-16_ohm_m2": null}, "ground_state": {"method": "r²SCAN+rVV10", "program": "our DFT code", "energy_above_hull_meV_per_atom": 0, "magnetic_order": "none"}, "repeats": [{"of": "a sum over the Fermi surface", "report": ["Where the record gives no value, any figure that this repeat has for it isn't a value either.", "Fermi surface at 300 K, on the structure that our DFT code relaxed, by BoltzTraP2 on VASP's bands in r²SCAN+rVV10 without spin–orbit coupling.", "The plasma frequency is 2.62 eV along b, 0.95 at 9° from the normal to the ab plane and 0.36 at 9° from a, with a root mean square of 1.62. The root-mean-square velocity is 3.74 × 10⁵ m/s. On its own k-mesh and at 300 K, this sum has 0.15 states per eV and atom at the Fermi level.", "With one mean free path for all electrons, the resistivity times that path is 32.9 × 10⁻¹⁶ Ω m² along b, 190 at 8° from the normal to the ab plane and 1200 at 8° from a, with a harmonic mean of 82.3. In a table or target, no product counts as more than 999. A larger product is only rough, and the k-mesh's noise can make it far too low.", "Each run chooses its own uniform k-mesh, which here has 8,448 points, so part of any difference from another run may be the mesh's."], "run_times": {"this_calculation": ["BoltzTraP2, band interpolation and Boltzmann transport, 4 runs (9 atoms, 4 bands): from 3 s (111 irreducible k-points) to 16 s (2,169 irreducible k-points) on 4 vCPUs, summing to 26 s."]}}], "notes_on_the_results": {"notes": ["The plasma frequency is 2.63 eV along b, 0.95 at 9° from the normal to the ab plane and 0.36 at 9° from a, with a root mean square of 1.63. On their own k-mesh, these sums have 0.16 states per eV and atom at the Fermi level.", "The resistivity times λ is 32.7 × 10⁻¹⁶ Ω m² along b, 188 at 8° from the normal to the ab plane and 1200 at 8° from a, with a harmonic mean of 81.6. A product of over 999 isn't given as a value, since it is only rough, and the k-mesh's noise can make it far too low."]}, "run_times": {"this_property": ["Our DFT code, r²SCAN+rVV10 single point with band energies, 8 runs (9 atoms, 240 k-points): from 13 s (bands at 111 k-points) to 23 s (bands at 1,084 k-points) on 16 vCPUs (AMD EPYC), summing to 2.4 min.", "BoltzTraP2, band interpolation and Boltzmann transport, 4 runs (9 atoms, 4 bands): from 2 s (111 irreducible k-points) to 20 s (2,169 irreducible k-points) on 4 vCPUs (AMD EPYC), summing to 28 s.", "Together these used 40 vCPU-minutes."]}}